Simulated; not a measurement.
{"material": "amorphous C₇₂Si₂₁H₇ at 1.979 g/cm³", "nominal_atomic_percent": {"C": 72.0, "H": 7.0, "Si": 21.0}, "how_its_cells_were_made": "Learned potentials (NEPs) cooled 6 melts of about 105 atoms (starting temperature 3700 to 4000 K) at 32 to 140 K/ps, at the stated density. Of several coolings of each, the amorphous one of lowest energy was annealed by the learned potential PET-MAD. The amorphous ones were 6 from NEP89. VASP, in r²SCAN+rVV10 without spin, then relaxed each glass's atoms at 0 K. Springs hindered gas molecules from forming while it was hot. The density is an input. So fast a quench leaves far more dangling bonds than a real film has, and the composition may really crystallise or unmix.", "cell": "Number 3 of 6. One cell's values scatter about the glass's.", "atoms_in_the_cell": {"C": 76, "H": 8, "Si": 22}, "structure": {"method": "A learned potential's quench, last relaxed in r²SCAN+rVV10 by our DFT code.", "cubic_cell_side_angstrom": 10.889, "positions_angstrom": {"C": [[3.36, 4.56, 0.95], [9.53, 9.59, 0.17], [4.82, 4.81, 0.41], [8.46, 2.75, 4.26], [6.13, 4.29, 8.59], [10.07, 9.77, 9.62], [7.27, 5.82, 6.26], [10.45, 6.14, 4.71], [4.6, 3.35, 6.82], [6.87, 3.29, 9.11], [7.68, 3.0, 1.14], [8.08, 6.27, 5.22], [8.92, 8.46, 2.24], [6.39, 1.91, 8.94], [10.78, 2.92, 2.78], [6.56, 8.0, 7.31], [2.28, 5.57, 0.96], [2.69, 8.91, 5.3], [6.31, 5.8, 8.55], [7.21, 8.63, 4.86], [5.89, 1.38, 7.7], [4.74, 3.97, 8.14], [2.51, 4.87, 8.46], [6.09, 10.23, 6.3], [10.64, 3.56, 4.2], [9.23, 4.05, 4.42], [4.46, 2.5, 1.81], [5.68, 0.16, 5.22], [3.73, 3.31, 4.49], [8.23, 7.6, 4.61], [5.89, 10.55, 3.94], [3.89, 3.96, 10.47], [9.91, 2.29, 9.59], [1.83, 6.11, 10.62], [4.78, 1.61, 2.91], [10.59, 3.26, 8.85], [3.66, 3.77, 5.85], [5.58, 8.49, 0.04], [6.15, 10.03, 8.67], [6.04, 10.86, 7.56], [0.69, 10.55, 6.06], [1.68, 5.9, 2.29], [5.16, 6.18, 0.02], [5.79, 9.89, 0.26], [5.86, 6.53, 9.68], [9.12, 5.35, 4.79], [3.57, 3.63, 2.09], [5.3, 2.12, 6.63], [0.18, 7.77, 1.3], [9.88, 8.51, 1.22], [0.22, 0.49, 0.61], [5.42, 0.32, 2.75], [2.19, 9.92, 4.27], [5.13, 1.46, 5.37], [6.26, 8.64, 8.53], [6.59, 8.87, 6.15], [6.69, 6.54, 7.35], [9.14, 7.68, 3.41], [1.14, 10.77, 4.74], [2.12, 5.12, 3.39], [8.8, 0.52, 1.8], [3.69, 4.29, 9.01], [6.54, 1.05, 10.02], [6.86, 9.53, 3.84], [10.36, 6.9, 3.44], [4.55, 2.13, 4.25], [0.79, 1.72, 2.96], [1.73, 5.71, 9.24], [3.11, 4.02, 3.35], [6.12, 10.59, 9.95], [9.87, 10.88, 0.96], [4.95, 7.39, 0.78], [5.99, 7.93, 9.68], [0.43, 6.85, 2.38], [6.14, 10.7, 1.5], [0.49, 1.0, 4.08]], "H": [[7.36, 4.76, 6.44], [9.25, 9.7, 8.9], [0.25, 3.63, 2.03], [2.96, 0.15, 8.16], [8.44, 9.5, 0.04], [2.88, 7.91, 4.87], [7.44, 2.65, 4.61], [3.63, 9.24, 5.76]], "Si": [[8.37, 3.31, 10.29], [9.83, 4.84, 9.34], [0.17, 6.54, 8.44], [8.93, 2.34, 2.46], [1.27, 8.93, 6.62], [10.53, 0.84, 7.03], [3.43, 8.2, 1.39], [10.09, 1.97, 5.07], [1.69, 1.1, 1.48], [3.48, 2.11, 0.1], [2.89, 10.13, 2.61], [1.52, 7.91, 0.04], [10.56, 7.28, 6.24], [7.72, 9.87, 2.3], [7.22, 1.23, 0.81], [10.87, 0.61, 9.64], [2.32, 1.17, 9.04], [6.07, 3.99, 1.8], [0.62, 8.74, 8.98], [2.13, 4.45, 6.66], [1.07, 2.63, 7.7], [0.9, 4.9, 4.75]]}}, "density": {"method": "It's an input.", "g_per_cm3": 1.98}, "pressure": {"method": "The static pressure at that density, in r²SCAN+rVV10 by our DFT code.", "known_error": "It was within 1.5 GPa of VASP's in 19 films. It depends on the quench, and isn't a prediction of a deposited film's stress.", "gpa": -2.4}, "thermal_conductivity": {"method": "Calculated by the harmonic theory of Allen and Feldman, in r²SCAN+rVV10 without spin, by our plane-wave PAW DFT code. That relaxed the cell's atoms again at its volume, to 0.003 eV/Å, and found its force constants by perturbation theory, at 500 eV and the k-point (¼, ¼, ¼). They were interpolated to 4×4×4 wavevectors. The long-ranged forces of the Born charges are left out in this cell, where the filled and empty levels at that k-point, which may be a defect's, lie within 0.5 eV, and the levels there are smeared by 0.05 eV. A mode's diffusivity sums its couplings to the others by the heat flux, and we gave that sum's delta function a Gaussian's standard deviation of 2.1 meV, which is four spacings of the lower half of the modes. The modes have Bose–Einstein statistics, and the structure is frozen at every temperature. Anharmonicity, the long free paths of sound waves, any electrons' heat and a film's interfaces are left out.", "known_error": "It failed its check, and can read far too low. For 17 films of silicon nitride, silicon and carbon at room temperature, it gave a median 0.7 of the measured value, and 0.4 to 1.0 for eight in ten. It told them apart no better than one constant does. Hydrogenated silicon came out at a third of the measured value, and a bulk diamond-like carbon at under a tenth. Three carbon films read 0.8 to 1.5 at room temperature, and 0.4 to 0.9 at 100 K.", "at_300_k_w_per_m_k": 1.07, "along_x_y_and_z_at_300_k_w_per_m_k": [0.668, 1.28, 1.26], "by_temperature_w_per_m_k": {"100 K": 0.368, "150 K": 0.593, "200 K": 0.786, "250 K": 0.944, "300 K": 1.07, "400 K": 1.25, "500 K": 1.37, "600 K": 1.45}}, "run_times": ["r²SCAN+rVV10 relaxation, perturbation theory and Allen–Feldman sums in our DFT code (106 atoms): 439 s on 16 vCPUs (AMD EPYC)."]}